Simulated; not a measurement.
{"fragment": "CH2CHCO", "formula": "C3H3O", "face": "Ni(111)", "about": "Part of a network of reactions for the thermal atomic layer deposition of Ni on itself. The slab was cut from the crystal at rev-vdW-DF2's lattice (a = 3.497 Å), and is 6.1 Å thick, with its lowest 50% of atoms held. It's a magnet in rev-vdW-DF2, with up to 0.7 μB on an atom, and the learned potentials that proposed its structures take no spin. In rev-vdW-DF2's tests of this slab with Cl, CO and an adatom, a finer k-mesh than the energies' moved an energy of adsorption by up to 0.01 eV (0.8%), a wider cell (where the site was the same) by 0.007 eV (0.4%), and more held layers by 0.01 eV (0.6%), where the percentages are of those energies' mean size. r²SCAN+rVV10 makes the clean slab a stronger magnet than rev-vdW-DF2 does (0.81 μB an atom against 0.65), and can stand apart on it: counted from CH₄ and H₂, it puts a C atom 0.48 eV higher, against at most 0.13 on the pure metals without spin.", "method": "Plane-wave PAW DFT. rev-vdW-DF2 made the structures and vibrations, from starts that learned potentials proposed, and r²SCAN+rVV10, optB88-vdW and RPBE are single points on those structures. optB88-vdW is close kin to rev-vdW-DF2, so their agreement shows little, and RPBE has no dispersion, so it binds large fragments too weakly. A star marks what is adsorbed. Each fragment is alone in its cell on a clean face, where a film that grows is crowded and rough. Energies are electronic, with no zero-point energy unless they say so. The slab is Ni64, with its lowest 32 atoms held, in a cell of 0.85 nm² by 22.5 Å, with a dipole correction. Its k-mesh is 2×2 shifted for structures and 3×3 shifted for energies, which are extrapolated from a Gaussian smearing of 0.2 eV. Each energy had a search for lower electronic states. rev-vdW-DF2's also tested for a magnet, and the other methods have spin only where it found one. Free molecules and solids were relaxed in rev-vdW-DF2 too, in cells and meshes of their own, and each method has one cutoff for them and the slab. Atoms count as bonded within 1.22 times the sum of their covalent radii plus 0.1 Å, and hollows of different stacking aren't told apart. Wavenumbers are with the slab held still, so by the reduced mass the stretch of a bond to one of its atoms is too low, by up to about half where that atom is much the lighter.", "search": "The learned potential PET-MAD relaxed 112 starts, which were made by docking it at random sites. It then tried 64 changes to the lowest. Another learned potential relaxed 144 more starts. DFT relaxed 5 of the proposed structures.", "known_errors": ["Against 9 binding energies of H, O and small molecules on Ru, Rh and Ir, derived from measurements, the mean absolute error was 0.33 eV (29% of the mean size) in rev-vdW-DF2, 0.49 (43%) in r²SCAN+rVV10, 0.33 (29%) in optB88-vdW and 0.29 (25%) in RPBE. In rev-vdW-DF2, all of them were too strong. RPBE's error is mostly that of NH₃ and two alkanes, which it binds too weakly or not at all. In rev-vdW-DF2, 7 differences between them of over 0.2 eV (0.61 on average) were 25% off, and 100% had the right sign. So rev-vdW-DF2 missed our pass mark (0.2 eV and 25%, with differences under 50% off and 85% right in sign). Trends between faces are barely tested. No measured case had a halogen, a precursor or a large ligand, or was on Mo or a compound.", "A random 75 early fragments were searched again, about three times as hard and from another seed. In rev-vdW-DF2 that found a state over 0.1 eV lower (3% of a mean formation energy) in 6 of them, by at most 0.8 eV. The larger ones among them had had about 50 to 65 starts on PET-MAD, where later ones have 112."], "formation_energy_eV": {"reaction": "3 CH4(g) + H2O(g) → CH2CHCO* + 5.5 H2(g)", "rev-vdW-DF2": 3.26, "r²SCAN+rVV10": 3.58, "optB88-vdW": 3.28, "RPBE": 4.79, "range": "1.53 eV, 41% of their mean size (0.32 eV without RPBE)", "signs": "agree"}, "in_rev-vdW-DF2": {"bonded": "C to 2 Ni; C to 1 Ni; C to 3 Ni; O to 1 Ni", "bonds_to_the_slab_Å": {"C1–Ni(s)": [2.1, 2.17], "C4–Ni(s)": [2.03], "C6–Ni(s)": [1.92, 2.06, 2.26], "O7–Ni(s)": [1.97]}, "own_bonds_Å": {"C1–H2": 1.1, "C1–H3": 1.14, "C1–C4": 1.45, "C4–H5": 1.1, "C4–C6": 1.45, "C6–O7": 1.29}, "bader_charge_e": -0.68, "bader_charges_e": {"C1": -0.23, "H2": 0.07, "H3": 0.04, "C4": -0.09, "H5": 0.07, "C6": 0.49, "O7": -1.02}, "work_function_eV": {"clean": 5.33, "with_it": 4.94}, "d_band_centre_of_the_bonded_atoms_when_clean_eV": -1.46, "moment_of_the_cell_μB": {"clean": 41.45, "with_it": 39.82}, "largest_move_of_a_slab_atom_Å": 0.12, "wavenumbers_cm-1": "108 171 176 300 315 338 395 480 526 579 804 918 992 1081 1105 1272 1334 1365 2578 2965 3031", "poses_and_their_eV_above_it_on_the_structures_mesh": [["C to 2 Ni; C to 1 Ni; C to 3 Ni; O to 1 Ni", 0.0], ["C to 1 Ni (×2); C to 3 Ni; O to 1 Ni", 0.02], ["C to 2 Ni (×2); C to 1 Ni; O to 2 Ni", 0.05], ["C to 2 Ni (×2); C to 1 Ni; O to 1 Ni", 0.06]], "structure_Å": "C1 0.00 0.00 1.75; H2 0.10 -0.95 2.31; H3 0.97 0.59 1.87; C4 -1.20 0.76 2.03; H5 -1.96 0.37 2.72; C6 -1.37 2.11 1.54; O7 -2.30 2.89 1.96; Ni(s) -0.33 -1.36 0.10; Ni(s) 0.96 0.72 0.03; Ni(s) -1.63 0.72 0.05; Ni(s) -2.88 2.95 0.08; Ni(s) -0.33 2.86 0.10"}, "run_times": ["a search for a fragment's poses with the learned potential PET-MAD (71 atoms): 452 s on 16 vCPUs (AMD EPYC).", "relaxations with a learned potential, and not DFT (71 atoms): 16 s on one shared H100.", "rev-vdW-DF2 relaxation of a slab, 6 runs (64 to 71 atoms): 78 to 612 s each on 16 vCPUs (AMD EPYC, Intel Xeon).", "rev-vdW-DF2 single point on a slab, with a search for lower electronic states, 4 runs (64 to 71 atoms): 145 to 591 s each on 16 vCPUs (AMD EPYC, Intel Xeon).", "r²SCAN+rVV10 single point on a slab, with a search for lower electronic states, 2 runs (64 to 71 atoms): 550 to 596 s each on 16 vCPUs (AMD EPYC, Intel Xeon).", "optB88-vdW single point on a slab, with a search for lower electronic states, 2 runs (64 to 71 atoms): 158 to 269 s each on 16 vCPUs (AMD EPYC, Intel Xeon).", "RPBE single point on a slab, with a search for lower electronic states, 2 runs (64 to 71 atoms): 261 to 316 s each on 16 vCPUs (Intel Xeon).", "rev-vdW-DF2 force constants of an adsorbate by finite differences in the DFT code, 2 runs (71 atoms): 300 to 1,017 s each on 16 vCPUs (AMD EPYC, Intel Xeon)."]}